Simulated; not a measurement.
{"formula": "Sc4ZrRu", "space_group": "P4/mmm", "property": "Mössbauer parameters", "of": {"nucleus": "99Ru"}, "method": {"name": "r²SCAN", "program": "dft", "known_error": "In our tests its isomer shifts missed 11 measured ones by 0.06 mm/s on average, of a range of 1.9."}, "notes": ["The parameters are for atoms at rest. Velocities are for the γ ray of 89.4 keV. The coupling is eQVzz, for the excited level's tabulated quadrupole moment Q of +231 mb (Stone, IAEA, INDC(NDS)-0833, 2021).", "The isomer shift is against Ru metal, from the density at the nucleus by a straight line that is fitted to the measured shifts of 11 sites. Four of those are complex ions, which we calculated in salts of our own choice. We haven't compared this nucleus's calculated couplings with measured ones."], "values": {"sites": {"Ru": {"isomer_shift_mm_per_s": -0.02, "quadrupole_coupling_mm_per_s": 0.39, "Vzz_1e21_V_per_m2": 5.08, "asymmetry": 0, "Vzz_axis": "along c"}}}, "structure": {"cell": {"a": 3.244, "c": 12.6}, "sites": [["Sc", "2g", 0, 0, 0.3799], ["Sc", "2h", 0.5, 0.5, 0.1739], ["Zr", "1a", 0, 0, 0], ["Ru", "1d", 0.5, 0.5, 0.5]], "relaxed_in": "r²SCAN", "starting_structure": "a calculated one from the Alexandria database"}, "ground_state": {"method": "r²SCAN", "program": "dft", "energy_above_hull_meV_per_atom": 41, "magnetic_order": "none"}, "notes_on_the_results": {"notes": ["By Löwdin's projections, Ru's d orbitals hold 7.58 electrons, and dxy + dx²−y² − (dxz + dyz)/2 − dz² is −0.09, with z along the axis of Vzz. These counts move charge from anions to cations, so they compare only between sites with like neighbours, and to about 0.03 electron. A positive imbalance makes Vzz more positive, but uneven p orbitals, which aren't counted, often outweigh it."]}, "run_times": {"this_property": ["r²SCAN single point with electric field gradients (6 atoms, 3,240 k-points): 12 s on 16 vCPUs (AMD EPYC).", "r²SCAN single point with electric field gradients (6 atoms, 1,452 k-points): 17 s on 4 vCPUs (AMD EPYC).", "r²SCAN single point (6 atoms, 676 k-points): 15 s on 4 vCPUs (AMD EPYC).", "Together these used 5.3 vCPU-minutes."]}}